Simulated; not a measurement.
{"formula": "Mg5In3", "space_group": "Fmmm", "property": "optical response and colour of a metal", "method": {"name": "r²SCAN", "program": "dft", "known_error": "In our tests on 21 metals, its reflectance near 633 nm missed the measured one by 4 percentage points in the median, but by 19 to 28 in copper, TiN and AuAl₂, and in an earlier test by 38 in VN."}, "notes": ["The spectrum is that of independent particles, without local fields or spin–orbit coupling. The free electrons' damping isn't calculated, but taken as 0.1 eV. The transitions between bands are smeared by 0.1 eV, and their lifetimes, which would smooth peaks and dips, are left out.", "A reflectance is a flat surface's at normal incidence, and the colour is that of its mirror reflection in daylight. They and ε are means over polarisations. The film is free-standing and has that mean ε, and the sunlight is AM1.5G. The sphere is far smaller than the wavelength, and a value for a range is a mean over photon energy.", "The lowest plasmon is taken as the first energy at which ε₁ rises through zero with an ε₂ under 2, or under 5 if that zero is sharp. The strongest peak of energy loss can lie far higher. Over 8 eV ε₁ often grazes zero, so the plasmon can be many eV wide, and another zero could have counted. Its energy hasn't been tested against measurement."], "caution": "The crystal's structure or ground state is in some doubt; see the notes after the results.", "structure": {"cell": {"a": 6.392, "b": 8.803, "c": 12.814}, "sites": [["Mg", "4a", 0, 0, 0], ["Mg", "16j", 0.25, 0.25, 0.1255], ["In", "4b", 0, 0, 0.5], ["In", "8i", 0, 0, 0.2416]], "relaxed_in": "r²SCAN", "starting_structure": "a calculated one from the Alexandria database"}, "values": {"unscreened_plasma_energy_of_free_electrons_eV": 7.51, "least_unscreened_plasma_energy_over_polarisations_eV": 6.91, "polarisation_of_plasmon_and_onset": "along a", "lowest_plasmon_eV": 11.61, "interband_onset_eV": null, "reflectance_percent": {"450 nm": 84, "550 nm": 86, "633 nm": 84, "650 nm": 83}, "permittivity_at_633_nm": {"ε1": -35, "ε2": 26}, "interband_ε2": {"0.5 eV": 122, "0.75 eV": 65, "1 eV": 30, "1.25 eV": 33, "1.5 eV": 44, "2 eV": 23, "3 eV": 6.2, "5 eV": 1.0}, "plasmonic_quality_−ε1/ε2_at_633_nm": 1.4, "colour_CIELAB": {"L*": 94, "a*": -2, "b*": 1, "C*": 2}, "sunlight_absorbed_by_an_opaque_piece_percent": 16, "daylight_through_a_10_nm_film_percent": 14, "width_of_hyperbolic_range_eV": 0.0, "absorption_of_a_small_sphere_in_water_um2_per_um3": {"400 to 700 nm": 5.8, "700 to 1350 nm": 2.2}, "mean_interband_ε2_from_800_to_2500_nm": 52}, "ground_state": {"method": "r²SCAN", "program": "dft", "energy_above_hull_meV_per_atom": 10, "magnetic_order": "none"}, "notes_on_the_results": {"notes": ["The free electrons' plasma energy is 7.51 eV (8.1 along a, 7.4 along b and 6.9 along c). The plasmon is given for light polarised along a, where the crystal conducts best. With the transitions between bands, the lowest plasmon lies at 11.61 eV, where that polarisation's ε₁ rises through zero and ε₂, with the free electrons' part, is 0.08.", "Up to 8 eV, the mean ε₂ of the transitions between bands has a local peak of 45 at 1.5 eV. For light polarised along a, the ε₂ of the transitions between bands is already over 1 at 0.3 eV, the lowest energy that is looked at, so no onset is given. A clear window, in which it stays under 1 just above the plasmon, is looked for only where the plasmon lies under 5 eV.", "At 633 nm, depending on the polarisation, it reflects 85% along a, 81% along b and 86% along c, a contrast of 5 points.", "Between 0.5 and 5 eV, a small sphere of it in water absorbs with its most prominent peak at 1.44 eV, where its cross-section for each volume is 3.2 μm² per μm³ and ε is −11 + 26i for the polarisation that absorbs most. By 5 eV that cross-section has risen further, to 121. The sphere's plasmon needs ε₁ near −3.5 and a small ε₂.", "The remaining notes are on the crystal's structure and ground state.", "Learned potentials relaxed some other structures of this formula and put them higher, and DFT didn't calculate them, so one may still be lower."]}, "run_times": {"this_property": ["r²SCAN single point with independent-particle optics (8 atoms, 384 k-points, 52 empty bands, k·p interpolation between the k-points): 15 min on 4 vCPUs (AMD EPYC)."]}}